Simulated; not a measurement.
{"subject": "A step of wet etching: the Si–N bond of SiF₃–N(SiH₃)₂, attacked in water by water, helped by H₃PO₄, with 3 further water molecules", "context": "The cluster is a free molecule that stands for one site of silicon nitride, with no lattice to hold it. The etchant is met in hot phosphoric acid. Clusters and etchants are crossed systematically, so this needn't be a workable etch, and one step's rate isn't a film's etch rate.", "cluster_smiles": "F[Si:1](F)(F)[N:2]([SiH3])[SiH3]", "etchant_smiles": "[OH2:3].OP(O)(O)=O", "numbered_atoms": "1 is the centre, 2 leaves it, and 3 or an atom like it attacks. Protons on N, O, S and halogens are free to move, so the names are of the starting forms.", "total_charge": 0, "method": {"search": "A learned potential (OrbMol-v2), with a correction for the solvent that we fitted to DFT, searched at random for the complexes, intermediates and saddles, with protons passing directly or by way of the other molecules. It kept only paths on which the named etchant breaks the named bond, though a water may bind the centre too, and which leave the cluster's other bonds whole. So an attack by another of the molecules, on another bond or on a capping group may be faster. Most of that search ran on a quicker network that we taught to copy the potential, which then refined the lowest. All structures are closed shells, so no path by way of radicals, or of the solid's own electrons and holes, was searched.", "structures_and_vibrations": "B3LYP-D4 in PySCF, in a C-PCM continuum of water with SMD's radii (but at least 2 Å for metals), then converged the lowest candidates, followed each saddle downhill to both its ends by relaxations in short steps, and gave the vibrations, by differences of its forces. Its basis is def2-SVP on H to F, and def2-TZVP on heavier atoms without the main groups' f functions, with diffuse functions on N, chalcogens and halogens. Every structure, vibration and energy here is from DFT or beyond. ", "energies": "Final energies are single points by PySCF, in the def2-TZVPD basis with density fitting, in SMD's continuum of water at 25 °C, with SMD18's radii for Br and I and at least 2 Å for each metal. Elements past Kr have def2's scalar-relativistic core potentials, and there is no other relativity, no spin–orbit coupling and no counterpoise correction. The second continuum is C-PCM, with 1.2 times the van der Waals radii (1.32 Å for H, and at least 2.4 Å for metals) and no surface tensions. The values in a vacuum are on the same structures. There most ions with two or more negative charges don't bind their last electrons, which only the basis holds in. CCSD(T) is a composite estimate of its basis limit in a vacuum, with ωB97M-V's solvation energy added: Hartree–Fock in quadruple zeta, MP2's correlation extrapolated from triple and quadruple zeta (both by PySCF), and Psi4's DLPNO-CCSD(T) less its local MP2 in triple zeta, with its normal cut-offs, but for a tight one on pairs and looser ones on triples. The bases are jun-cc-pV(n+d)Z for H, B to F and Al to Cl, cc-pwCVnZ for the d block, and aug-cc-pwCVnZ less its highest diffuse shell for the heavier p block, with core potentials from Cu on. The d block's outer cores and the heavier p block's d shells are correlated, and other cores are frozen. On 14 small reactions of ours, the local approximation was 0.014 eV (0.6% of their mean size) from canonical CCSD(T) on average, and at most 0.04 eV (3%), and bound every complex a little too weakly.", "charges_and_bond_orders": "Charges, Wiberg's bond orders (both in intrinsic atomic orbitals) and frontier levels are ωB97M-V's in SMD. Atoms are numbered by their lines in that point's own structure, and angles are in degrees.", "free_energies": "A free energy adds to each method's energy the zero-point and thermal terms of a rigid rotor and harmonic oscillator, with Grimme's free-rotor entropy for soft modes, at 1 mol/L. Each state is the lowest arrangement that was found for it, with no symmetry number or entropy of conformers, so values are for one bond. Changes of conformer and of hydrogen bonds, the moves of protons away from an intermediate's centre or within the reactants' and products' complexes, and a metal's uptake of water are all taken to be fast.", "barriers_and_rates": "The barrier is the largest rise in free energy along the path, from the separate reactants, their complex, or any intermediate that is reached before that rise's top. B3LYP-D4, with estimated thermal terms, judges which minima off the path are so reached. But where such a minimum seemed deep enough to raise the barrier, and its way in lay within about 30 kJ/mol of that top, ωB97M-V at 25 °C settles it for all methods. Every method's barrier is along the path that is lowest by ωB97M-V, which needn't be its own lowest. Rates are Eyring's, with no tunnelling or recrossing. The continuum is that of pure water at 25 °C at every temperature, which is a rough stand-in for a hot or concentrated bath, and its own entropy is counted in the energy. Bringing molecules together costs a gas's entropy here, so a barrier from the separate reactants probably grows too fast with temperature, by roughly 15 kJ/mol in 100 K, and these rates give no reliable activation energy."}, "known_errors": "These calculations missed their check against measurements, in every method. On 31 measured rates of molecules in water, ωB97M-V's barriers are 13 kJ/mol (17%) off on average, which is over a hundredfold in rate. It orders 49 of 53 clearly different pairs of molecules' rates rightly, but its differences are about as far off as the measured ones are large. Against 19 etch rates of Si, Ge and their compounds, each taken as one site's barrier, it's 27 kJ/mol (30%) off, and orders only 16 of 21 clear pairs rightly, so it doesn't predict selectivities. Its 22 activation energies are 30 kJ/mol (51%) too low on average. No molecule tested an oxidation, fluoride's attack on Si, or any bond of Si or Ge but Si–O, and nothing tested HfO₂, ZrO₂, a low-k film or any III–V compound but AlN. For Si–N bonds, ωB97M-V's barriers are 38 kJ/mol (40%) too low on average against six etch rates of silicon nitride, and they wrongly make it faster than silica in dilute HF. Water's own path also runs in such a bath, so a barrier above water's doesn't mean that this etchant slows the step. In our own tests, three new searches in place of the one, with an earlier and less thorough way of following them up, moved 102 barriers by 4 kJ/mol (6%) on average, 13 of them by over 10, and by at most 26. Converging and vibrating the structures again in a triple-zeta basis on every atom moved 21 smaller cases' barriers by 1.2 kJ/mol (1.4%) on average, and by at most 4. The forces leave out the grid's response. Adding it, on a finer grid, moved 34 structures' free energies by 0.3 kJ/mol on average (0.4% of a typical barrier), and by at most 3.", "separate_reactants": {"about": "The zero of every level is the cluster alone at 1 mol/L, and the etchant together with its waters at 1 mol/L, each in the continuum.", "cluster": {"centre": "Si2", "centre's_charge": 2.08, "centre's_neighbours": [{"atoms": "Si2–N5", "group": "N(Si)(Si), which leaves", "length_ang": 1.675, "bond_order": 0.83, "charge": -1.36, "hydrogen_bonds_accepted": 0}, {"atoms": "Si2–F1", "group": "F", "length_ang": 1.591, "bond_order": 0.66, "charge": -0.56, "hydrogen_bonds_accepted": 0, "angle_from_the_leaving_atom": 114}, {"atoms": "Si2–F3", "group": "F", "length_ang": 1.592, "bond_order": 0.65, "charge": -0.56, "hydrogen_bonds_accepted": 0, "angle_from_the_leaving_atom": 110}, {"atoms": "Si2–F4", "group": "F", "length_ang": 1.592, "bond_order": 0.66, "charge": -0.56, "hydrogen_bonds_accepted": 0, "angle_from_the_leaving_atom": 114}], "highest_filled_eV": -10.519, "lowest_empty_eV": 0.73}, "etchant_with_its_waters": {"molecules": "H₃PO₄ + 4 H₂O", "highest_filled_eV": -11.133}}, "mechanism": "associative: the centre takes a new group, and the bond breaks afterwards", "lowest_path_found": [{"point": "the reactants' complex", "molecules": "Si₃H₆NF₃ + H₃PO₄ + 4 H₂O", "free_energy_at_25_C_kJ_per_mol": {"ωB97M-V": 22.2, "PBE0-D3(BJ)": 25.6, "r²SCAN-D4": 21.4, "LC-ωPBE-D3(BJ)": 22.4, "ωB97M-V in C-PCM": 30.4}, "energy_without_thermal_terms_by_ωB97M-V_kJ_per_mol": -37.1, "centre": "Si2", "centre's_charge": 2.04, "centre's_neighbours": [{"atoms": "Si2–N5", "group": "N(Si)(Si), which leaves", "length_ang": 1.682, "bond_order": 0.82, "charge": -1.35, "hydrogen_bonds_accepted": 0}, {"atoms": "Si2–F1", "group": "F", "length_ang": 1.592, "bond_order": 0.65, "charge": -0.56, "hydrogen_bonds_accepted": 0, "angle_from_the_leaving_atom": 118}, {"atoms": "Si2–F3", "group": "F", "length_ang": 1.589, "bond_order": 0.66, "charge": -0.56, "hydrogen_bonds_accepted": 0, "angle_from_the_leaving_atom": 116}, {"atoms": "Si2–F4", "group": "F", "length_ang": 1.61, "bond_order": 0.62, "charge": -0.58, "hydrogen_bonds_accepted": 0, "angle_from_the_leaving_atom": 108}]}, {"point": "saddle 1", "what": "Between the two ends of its descents, Si2–O15 forms.", "unstable_mode_per_cm": "137i", "that_mode_mostly_changes": ["Si2–O15"], "free_energy_at_25_C_kJ_per_mol": {"ωB97M-V": 38.1, "PBE0-D3(BJ)": 40.4, "r²SCAN-D4": 36.5, "LC-ωPBE-D3(BJ)": 37.8, "ωB97M-V in C-PCM": 44.2}, "energy_without_thermal_terms_by_ωB97M-V_kJ_per_mol": -24.5, "centre": "Si2", "centre's_charge": 2.02, "centre's_neighbours": [{"atoms": "Si2–N5", "group": "N(Si)(Si), which leaves", "length_ang": 1.691, "bond_order": 0.79, "charge": -1.35, "hydrogen_bonds_accepted": 0}, {"atoms": "Si2–F1", "group": "F", "length_ang": 1.631, "bond_order": 0.59, "charge": -0.59, "hydrogen_bonds_accepted": 0, "angle_from_the_leaving_atom": 103}, {"atoms": "Si2–F3", "group": "F", "length_ang": 1.599, "bond_order": 0.65, "charge": -0.57, "hydrogen_bonds_accepted": 0, "angle_from_the_leaving_atom": 119}, {"atoms": "Si2–F4", "group": "F", "length_ang": 1.604, "bond_order": 0.64, "charge": -0.57, "hydrogen_bonds_accepted": 0, "angle_from_the_leaving_atom": 121}, {"atoms": "Si2–O15", "group": "OH₂", "length_ang": 2.334, "bond_order": 0.19, "charge": -0.71, "hydrogen_bonds_accepted": 1, "angle_from_the_leaving_atom": 84}], "other_imaginary_modes_counted_as_real_per_cm": ["15i"]}, {"point": "intermediate 1", "what": "an adduct", "molecules": "Si₃H₈NOF₃ + H₃PO₄ + 3 H₂O", "free_energy_at_25_C_kJ_per_mol": {"ωB97M-V": 17.7, "PBE0-D3(BJ)": 16.5, "r²SCAN-D4": 13.1, "LC-ωPBE-D3(BJ)": 13.9, "ωB97M-V in C-PCM": 25.3}, "energy_without_thermal_terms_by_ωB97M-V_kJ_per_mol": -48.6, "centre": "Si2", "centre's_charge": 1.98, "centre's_neighbours": [{"atoms": "Si2–N5", "group": "N(Si)(Si), which leaves", "length_ang": 1.733, "bond_order": 0.74, "charge": -1.33, "hydrogen_bonds_accepted": 0}, {"atoms": "Si2–F1", "group": "F", "length_ang": 1.694, "bond_order": 0.5, "charge": -0.63, "hydrogen_bonds_accepted": 0, "angle_from_the_leaving_atom": 93}, {"atoms": "Si2–F3", "group": "F", "length_ang": 1.635, "bond_order": 0.61, "charge": -0.59, "hydrogen_bonds_accepted": 0, "angle_from_the_leaving_atom": 121}, {"atoms": "Si2–F4", "group": "F", "length_ang": 1.693, "bond_order": 0.5, "charge": -0.62, "hydrogen_bonds_accepted": 0, "angle_from_the_leaving_atom": 93}, {"atoms": "Si2–O15", "group": "OH₂", "length_ang": 1.737, "bond_order": 0.55, "charge": -0.72, "hydrogen_bonds_accepted": 0, "angle_from_the_leaving_atom": 123}], "imaginary_modes_counted_as_real_per_cm": ["13i"]}, {"point": "saddle 2", "what": "Between the two ends of its descents, H26 moves from O11 to O8 and H31 moves from O15 to O13.", "unstable_mode_per_cm": "180i", "that_mode_mostly_changes": ["O13–H31", "O11–H26", "O15–H31", "O8–H26"], "free_energy_at_25_C_kJ_per_mol": {"ωB97M-V": 26.8, "PBE0-D3(BJ)": 20.8, "r²SCAN-D4": 15.1, "LC-ωPBE-D3(BJ)": 19.6, "ωB97M-V in C-PCM": 42.0}, "energy_without_thermal_terms_by_ωB97M-V_kJ_per_mol": -37.6, "note": "By ωB97M-V, with the thermal terms, it lies under a neighbouring minimum, and so is no barrier from that side.", "centre": "Si2", "centre's_charge": 1.97, "centre's_neighbours": [{"atoms": "Si2–N5", "group": "N(Si)(Si), which leaves", "length_ang": 1.737, "bond_order": 0.73, "charge": -1.33, "hydrogen_bonds_accepted": 0}, {"atoms": "Si2–F1", "group": "F", "length_ang": 1.7, "bond_order": 0.5, "charge": -0.63, "hydrogen_bonds_accepted": 0, "angle_from_the_leaving_atom": 93}, {"atoms": "Si2–F3", "group": "F", "length_ang": 1.636, "bond_order": 0.6, "charge": -0.59, "hydrogen_bonds_accepted": 0, "angle_from_the_leaving_atom": 121}, {"atoms": "Si2–F4", "group": "F", "length_ang": 1.696, "bond_order": 0.5, "charge": -0.63, "hydrogen_bonds_accepted": 0, "angle_from_the_leaving_atom": 92}, {"atoms": "Si2–O15", "group": "OH₂", "length_ang": 1.723, "bond_order": 0.57, "charge": -0.75, "hydrogen_bonds_accepted": 0, "angle_from_the_leaving_atom": 123}], "other_changing_bonds": [{"atoms": "O8–H26", "length_ang": 1.128, "bond_order": 0.49}, {"atoms": "O11–H26", "length_ang": 1.293, "bond_order": 0.34}, {"atoms": "O13–H31", "length_ang": 1.297, "bond_order": 0.33}, {"atoms": "O15–H31", "length_ang": 1.121, "bond_order": 0.49}]}, {"point": "intermediate 2", "what": "an adduct", "molecules": "Si₃H₇NOF₃⁻ + H₃PO₄ + H₃O⁺ + 2 H₂O", "free_energy_at_25_C_kJ_per_mol": {"ωB97M-V": 32.6, "PBE0-D3(BJ)": 29.6, "r²SCAN-D4": 24.3, "LC-ωPBE-D3(BJ)": 28.7, "ωB97M-V in C-PCM": 44.5}, "energy_without_thermal_terms_by_ωB97M-V_kJ_per_mol": -45.7, "centre": "Si2", "centre's_charge": 1.95, "centre's_neighbours": [{"atoms": "Si2–N5", "group": "N(Si)(Si), which leaves", "length_ang": 1.769, "bond_order": 0.68, "charge": -1.32, "hydrogen_bonds_accepted": 1}, {"atoms": "Si2–F1", "group": "F", "length_ang": 1.739, "bond_order": 0.46, "charge": -0.61, "hydrogen_bonds_accepted": 1, "angle_from_the_leaving_atom": 90}, {"atoms": "Si2–F3", "group": "F", "length_ang": 1.637, "bond_order": 0.6, "charge": -0.59, "hydrogen_bonds_accepted": 0, "angle_from_the_leaving_atom": 119}, {"atoms": "Si2–F4", "group": "F", "length_ang": 1.7, "bond_order": 0.49, "charge": -0.63, "hydrogen_bonds_accepted": 0, "angle_from_the_leaving_atom": 92}, {"atoms": "Si2–O15", "group": "OH", "length_ang": 1.67, "bond_order": 0.69, "charge": -0.85, "hydrogen_bonds_accepted": 1, "angle_from_the_leaving_atom": 122}]}, {"point": "saddle 3", "what": "Between the two ends of its descents, H23 moves from O8 to N5.", "unstable_mode_per_cm": "1008i", "that_mode_mostly_changes": ["N5–H23", "O8–H23"], "free_energy_at_25_C_kJ_per_mol": {"ωB97M-V": 40.0, "PBE0-D3(BJ)": 34.8, "r²SCAN-D4": 28.2, "LC-ωPBE-D3(BJ)": 34.3, "ωB97M-V in C-PCM": 45.3}, "energy_without_thermal_terms_by_ωB97M-V_kJ_per_mol": -29.2, "centre": "Si2", "centre's_charge": 1.97, "centre's_neighbours": [{"atoms": "Si2–N5", "group": "NH(Si)(Si), which leaves", "length_ang": 1.817, "bond_order": 0.59, "charge": -1.22, "hydrogen_bonds_accepted": 0}, {"atoms": "Si2–F1", "group": "F", "length_ang": 1.72, "bond_order": 0.48, "charge": -0.61, "hydrogen_bonds_accepted": 1, "angle_from_the_leaving_atom": 89}, {"atoms": "Si2–F3", "group": "F", "length_ang": 1.631, "bond_order": 0.61, "charge": -0.59, "hydrogen_bonds_accepted": 0, "angle_from_the_leaving_atom": 119}, {"atoms": "Si2–F4", "group": "F", "length_ang": 1.691, "bond_order": 0.51, "charge": -0.62, "hydrogen_bonds_accepted": 0, "angle_from_the_leaving_atom": 91}, {"atoms": "Si2–O15", "group": "OH", "length_ang": 1.658, "bond_order": 0.72, "charge": -0.86, "hydrogen_bonds_accepted": 1, "angle_from_the_leaving_atom": 120}], "other_changing_bonds": [{"atoms": "N5–H23", "length_ang": 1.277, "bond_order": 0.44}, {"atoms": "O8–H23", "length_ang": 1.251, "bond_order": 0.39}]}, {"point": "intermediate 3", "what": "an adduct", "molecules": "Si₃H₈NOF₃ + H₃PO₄ + 3 H₂O", "free_energy_at_25_C_kJ_per_mol": {"ωB97M-V": 10.6, "PBE0-D3(BJ)": 10.1, "r²SCAN-D4": 8.0, "LC-ωPBE-D3(BJ)": 4.3, "ωB97M-V in C-PCM": 16.5}, "energy_without_thermal_terms_by_ωB97M-V_kJ_per_mol": -60.9, "centre": "Si2", "centre's_charge": 2.0, "centre's_neighbours": [{"atoms": "Si2–N5", "group": "NH(Si)(Si), which leaves", "length_ang": 1.959, "bond_order": 0.45, "charge": -1.11, "hydrogen_bonds_accepted": 0}, {"atoms": "Si2–F1", "group": "F", "length_ang": 1.664, "bond_order": 0.57, "charge": -0.62, "hydrogen_bonds_accepted": 0, "angle_from_the_leaving_atom": 179}, {"atoms": "Si2–F3", "group": "F", "length_ang": 1.628, "bond_order": 0.6, "charge": -0.58, "hydrogen_bonds_accepted": 0, "angle_from_the_leaving_atom": 87}, {"atoms": "Si2–F4", "group": "F", "length_ang": 1.633, "bond_order": 0.58, "charge": -0.57, "hydrogen_bonds_accepted": 1, "angle_from_the_leaving_atom": 88}, {"atoms": "Si2–O16", "group": "OH", "length_ang": 1.662, "bond_order": 0.7, "charge": -0.86, "hydrogen_bonds_accepted": 1, "angle_from_the_leaving_atom": 87}]}, {"point": "saddle 4", "what": "Between the two ends of its descents, Si2–N5 breaks.", "unstable_mode_per_cm": "178i", "that_mode_mostly_changes": ["Si2–N5"], "free_energy_at_25_C_kJ_per_mol": {"ωB97M-V": 16.6, "PBE0-D3(BJ)": 17.3, "r²SCAN-D4": 10.3, "LC-ωPBE-D3(BJ)": 16.4, "ωB97M-V in C-PCM": 19.9}, "energy_without_thermal_terms_by_ωB97M-V_kJ_per_mol": -51.8, "centre": "Si2", "centre's_charge": 2.03, "centre's_neighbours": [{"atoms": "Si2–N5", "group": "NH(Si)(Si), which leaves", "length_ang": 2.347, "bond_order": 0.25, "charge": -1.12, "hydrogen_bonds_accepted": 0}, {"atoms": "Si2–F1", "group": "F", "length_ang": 1.631, "bond_order": 0.6, "charge": -0.6, "hydrogen_bonds_accepted": 0, "angle_from_the_leaving_atom": 174}, {"atoms": "Si2–F3", "group": "F", "length_ang": 1.615, "bond_order": 0.61, "charge": -0.56, "hydrogen_bonds_accepted": 1, "angle_from_the_leaving_atom": 81}, {"atoms": "Si2–F4", "group": "F", "length_ang": 1.607, "bond_order": 0.62, "charge": -0.57, "hydrogen_bonds_accepted": 0, "angle_from_the_leaving_atom": 81}, {"atoms": "Si2–O14", "group": "OH", "length_ang": 1.608, "bond_order": 0.81, "charge": -0.89, "hydrogen_bonds_accepted": 1, "angle_from_the_leaving_atom": 88}]}, {"point": "the products' complex", "molecules": "SiHOF₃ + H₃PO₄ + Si₂H₇N + 3 H₂O", "free_energy_at_25_C_kJ_per_mol": {"ωB97M-V": -5.9, "PBE0-D3(BJ)": -11.4, "r²SCAN-D4": -16.6, "LC-ωPBE-D3(BJ)": -7.2, "ωB97M-V in C-PCM": -1.5}, "energy_without_thermal_terms_by_ωB97M-V_kJ_per_mol": -64.4, "centre": "Si2", "centre's_charge": 2.12, "centre's_neighbours": [{"atoms": "Si2–N5", "group": "NH(Si)(Si), which leaves", "length_ang": 3.802, "bond_order": 0, "charge": -1.17, "hydrogen_bonds_accepted": 1}, {"atoms": "Si2–F1", "group": "F", "length_ang": 1.586, "bond_order": 0.66, "charge": -0.57, "hydrogen_bonds_accepted": 0}, {"atoms": "Si2–F3", "group": "F", "length_ang": 1.591, "bond_order": 0.65, "charge": -0.57, "hydrogen_bonds_accepted": 0}, {"atoms": "Si2–F4", "group": "F", "length_ang": 1.588, "bond_order": 0.65, "charge": -0.57, "hydrogen_bonds_accepted": 0}, {"atoms": "Si2–O15", "group": "OH", "length_ang": 1.582, "bond_order": 0.86, "charge": -0.92, "hydrogen_bonds_accepted": 1}]}], "barrier": {"at_25_C_kJ_per_mol": {"ωB97M-V": 40.0, "PBE0-D3(BJ)": 40.4, "r²SCAN-D4": 36.5, "LC-ωPBE-D3(BJ)": 38.3, "ωB97M-V in C-PCM": 45.3}, "range_over_the_methods_kJ_per_mol": 8.8, "that_range_as_percent_of_ωB97M-V's_barrier": 22, "by_ωB97M-V_it_runs": "from the separate reactants to saddle 3", "its_parts_by_ωB97M-V_kJ_per_mol": {"energy_in_a_vacuum": -42.8, "the_continuum": 13.6, "zero_point_energy": 3.9, "thermal_enthalpy": -5.6, "minus_T_times_entropy": 70.9}, "the_same_rise_by_the_structures'_B3LYP-D4_kJ_per_mol": 32.7}, "rates": [{"celsius": 25, "barrier_by_ωB97M-V_kJ_per_mol": 40.0, "log10_of_the_rate_per_second_with_1_mol_per_L_of_etchant": {"ωB97M-V": 5.8, "PBE0-D3(BJ)": 5.7, "r²SCAN-D4": 6.4, "LC-ωPBE-D3(BJ)": 6.1, "ωB97M-V in C-PCM": 4.8}, "log10_of_the_dilute_rate_constant_from_the_separate_reactants_by_ωB97M-V_L_per_mol_s": 5.8}, {"celsius": 80, "barrier_by_ωB97M-V_kJ_per_mol": 53.0, "log10_of_the_rate_per_second_with_1_mol_per_L_of_etchant": {"ωB97M-V": 5.0, "PBE0-D3(BJ)": 5.3, "r²SCAN-D4": 5.8, "LC-ωPBE-D3(BJ)": 5.7, "ωB97M-V in C-PCM": 4.2}}, {"celsius": 160, "barrier_by_ωB97M-V_kJ_per_mol": 71.9, "log10_of_the_rate_per_second_with_1_mol_per_L_of_etchant": {"ωB97M-V": 4.3, "PBE0-D3(BJ)": 4.8, "r²SCAN-D4": 5.3, "LC-ωPBE-D3(BJ)": 5.0, "ωB97M-V in C-PCM": 3.6}}], "another_path": {"mechanism": "associative: the centre takes a new group, and the bond breaks afterwards", "points": ["the reactants' complex", {"point": "saddle 5", "what": "Between the two ends of its descents, Si2–O12 forms.", "unstable_mode_per_cm": "88i", "that_mode_mostly_changes": ["Si2–O12"], "free_energy_at_25_C_kJ_per_mol": {"ωB97M-V": 22.8, "PBE0-D3(BJ)": 27.7, "r²SCAN-D4": 22.8, "LC-ωPBE-D3(BJ)": 23.0, "ωB97M-V in C-PCM": 31.0}, "energy_without_thermal_terms_by_ωB97M-V_kJ_per_mol": -38.2, "centre": "Si2", "centre's_charge": 2.02, "centre's_neighbours": [{"atoms": "Si2–N5", "group": "N(Si)(Si), which leaves", "length_ang": 1.689, "bond_order": 0.8, "charge": -1.35, "hydrogen_bonds_accepted": 0}, {"atoms": "Si2–F1", "group": "F", "length_ang": 1.599, "bond_order": 0.64, "charge": -0.56, "hydrogen_bonds_accepted": 0, "angle_from_the_leaving_atom": 121}, {"atoms": "Si2–F3", "group": "F", "length_ang": 1.595, "bond_order": 0.65, "charge": -0.56, "hydrogen_bonds_accepted": 0, "angle_from_the_leaving_atom": 118}, {"atoms": "Si2–F4", "group": "F", "length_ang": 1.627, "bond_order": 0.6, "charge": -0.59, "hydrogen_bonds_accepted": 0, "angle_from_the_leaving_atom": 103}, {"atoms": "Si2–O12", "group": "O(P)", "length_ang": 2.41, "bond_order": 0.16, "charge": -0.99, "hydrogen_bonds_accepted": 1, "angle_from_the_leaving_atom": 83}]}, {"point": "intermediate 4", "what": "an adduct", "molecules": "Si₃H₉PNO₄F₃ + 4 H₂O", "free_energy_at_25_C_kJ_per_mol": {"ωB97M-V": 3.8, "PBE0-D3(BJ)": 4.8, "r²SCAN-D4": 1.2, "LC-ωPBE-D3(BJ)": -0.5, "ωB97M-V in C-PCM": 11.1}, "energy_without_thermal_terms_by_ωB97M-V_kJ_per_mol": -54.1, "centre": "Si2", "centre's_charge": 1.96, "centre's_neighbours": [{"atoms": "Si2–N5", "group": "N(Si)(Si), which leaves", "length_ang": 1.726, "bond_order": 0.76, "charge": -1.33, "hydrogen_bonds_accepted": 0}, {"atoms": "Si2–F1", "group": "F", "length_ang": 1.639, "bond_order": 0.59, "charge": -0.58, "hydrogen_bonds_accepted": 0, "angle_from_the_leaving_atom": 123}, {"atoms": "Si2–F3", "group": "F", "length_ang": 1.647, "bond_order": 0.58, "charge": -0.58, "hydrogen_bonds_accepted": 1, "angle_from_the_leaving_atom": 121}, {"atoms": "Si2–F4", "group": "F", "length_ang": 1.689, "bond_order": 0.52, "charge": -0.62, "hydrogen_bonds_accepted": 0, "angle_from_the_leaving_atom": 93}, {"atoms": "Si2–O12", "group": "O(P)", "length_ang": 1.8, "bond_order": 0.47, "charge": -0.96, "hydrogen_bonds_accepted": 0, "angle_from_the_leaving_atom": 90}], "imaginary_modes_counted_as_real_per_cm": ["5i"]}, {"point": "saddle 6", "what": "Between the two ends of its descents, H24 moves from O14 to N5 and H29 moves from O9 to O14.", "unstable_mode_per_cm": "1044i", "that_mode_mostly_changes": ["N5–H24", "O14–H24"], "free_energy_at_25_C_kJ_per_mol": {"PBE0-D3(BJ)": 42.1, "r²SCAN-D4": 35.0, "LC-ωPBE-D3(BJ)": 40.4, "ωB97M-V in C-PCM": 67.5}, "energy_without_thermal_terms_by_ωB97M-V_kJ_per_mol": -13.5, "centre": "Si2", "centre's_charge": 1.97, "centre's_neighbours": [{"atoms": "Si2–N5", "group": "N(Si)(Si), which leaves", "length_ang": 1.806, "bond_order": 0.62, "charge": -1.23, "hydrogen_bonds_accepted": 1}, {"atoms": "Si2–F1", "group": "F", "length_ang": 1.71, "bond_order": 0.48, "charge": -0.59, "hydrogen_bonds_accepted": 1, "angle_from_the_leaving_atom": 91}, {"atoms": "Si2–F3", "group": "F", "length_ang": 1.693, "bond_order": 0.51, "charge": -0.62, "hydrogen_bonds_accepted": 0, "angle_from_the_leaving_atom": 89}, {"atoms": "Si2–F4", "group": "F", "length_ang": 1.629, "bond_order": 0.62, "charge": -0.58, "hydrogen_bonds_accepted": 0, "angle_from_the_leaving_atom": 122}, {"atoms": "Si2–O12", "group": "O(P)", "length_ang": 1.663, "bond_order": 0.67, "charge": -0.98, "hydrogen_bonds_accepted": 0, "angle_from_the_leaving_atom": 117}], "other_changing_bonds": [{"atoms": "N5–H24", "length_ang": 1.328, "bond_order": 0.39}, {"atoms": "O9–H29", "length_ang": 1.462, "bond_order": 0.22}, {"atoms": "O14–H24", "length_ang": 1.206, "bond_order": 0.43}, {"atoms": "O14–H29", "length_ang": 1.047, "bond_order": 0.61}]}, {"point": "intermediate 5", "what": "an adduct", "molecules": "Si₃H₉PNO₄F₃ + 4 H₂O", "free_energy_at_25_C_kJ_per_mol": {"ωB97M-V": 15.7, "PBE0-D3(BJ)": 15.5, "r²SCAN-D4": 12.2, "LC-ωPBE-D3(BJ)": 10.2, "ωB97M-V in C-PCM": 19.0}, "energy_without_thermal_terms_by_ωB97M-V_kJ_per_mol": -52.8, "centre": "Si2", "centre's_charge": 2.0, "centre's_neighbours": [{"atoms": "Si2–N5", "group": "NH(Si)(Si), which leaves", "length_ang": 1.951, "bond_order": 0.46, "charge": -1.11, "hydrogen_bonds_accepted": 0}, {"atoms": "Si2–F1", "group": "F", "length_ang": 1.624, "bond_order": 0.6, "charge": -0.58, "hydrogen_bonds_accepted": 0, "angle_from_the_leaving_atom": 88}, {"atoms": "Si2–F3", "group": "F", "length_ang": 1.627, "bond_order": 0.6, "charge": -0.57, "hydrogen_bonds_accepted": 0, "angle_from_the_leaving_atom": 87}, {"atoms": "Si2–F4", "group": "F", "length_ang": 1.672, "bond_order": 0.55, "charge": -0.59, "hydrogen_bonds_accepted": 1, "angle_from_the_leaving_atom": 176}, {"atoms": "Si2–O13", "group": "O(P)", "length_ang": 1.65, "bond_order": 0.66, "charge": -0.98, "hydrogen_bonds_accepted": 0, "angle_from_the_leaving_atom": 89}]}, {"point": "saddle 7", "what": "Between the two ends of its descents, Si2–O14 forms.", "unstable_mode_per_cm": "77i", "that_mode_mostly_changes": ["Si2–O14"], "free_energy_at_25_C_kJ_per_mol": {"ωB97M-V": 35.9, "PBE0-D3(BJ)": 40.8, "r²SCAN-D4": 35.1, "LC-ωPBE-D3(BJ)": 32.5, "ωB97M-V in C-PCM": 37.7}, "energy_without_thermal_terms_by_ωB97M-V_kJ_per_mol": -35.6, "centre": "Si2", "centre's_charge": 1.99, "centre's_neighbours": [{"atoms": "Si2–N5", "group": "NH(Si)(Si), which leaves", "length_ang": 1.948, "bond_order": 0.47, "charge": -1.11, "hydrogen_bonds_accepted": 0}, {"atoms": "Si2–F1", "group": "F", "length_ang": 1.636, "bond_order": 0.59, "charge": -0.57, "hydrogen_bonds_accepted": 0, "angle_from_the_leaving_atom": 87}, {"atoms": "Si2–F3", "group": "F", "length_ang": 1.625, "bond_order": 0.59, "charge": -0.59, "hydrogen_bonds_accepted": 0, "angle_from_the_leaving_atom": 91}, {"atoms": "Si2–F4", "group": "F", "length_ang": 1.655, "bond_order": 0.58, "charge": -0.61, "hydrogen_bonds_accepted": 0, "angle_from_the_leaving_atom": 173}, {"atoms": "Si2–O13", "group": "O(P)", "length_ang": 1.682, "bond_order": 0.62, "charge": -0.97, "hydrogen_bonds_accepted": 0, "angle_from_the_leaving_atom": 86}, {"atoms": "Si2–O14", "group": "OH₂", "length_ang": 2.993, "bond_order": 0.05, "charge": -0.75, "hydrogen_bonds_accepted": 1, "angle_from_the_leaving_atom": 84}]}, {"point": "intermediate 6", "what": "an adduct", "molecules": "Si₃H₁₁PNO₅F₃ + 3 H₂O", "free_energy_at_25_C_kJ_per_mol": {"ωB97M-V": -7.0, "PBE0-D3(BJ)": 2.6, "r²SCAN-D4": -4.9, "LC-ωPBE-D3(BJ)": -10.9, "ωB97M-V in C-PCM": -1.4}, "energy_without_thermal_terms_by_ωB97M-V_kJ_per_mol": -91.2, "centre": "Si2", "centre's_charge": 1.93, "centre's_neighbours": [{"atoms": "Si2–N5", "group": "NH(Si)(Si), which leaves", "length_ang": 1.985, "bond_order": 0.43, "charge": -1.09, "hydrogen_bonds_accepted": 0}, {"atoms": "Si2–F1", "group": "F", "length_ang": 1.686, "bond_order": 0.52, "charge": -0.6, "hydrogen_bonds_accepted": 1, "angle_from_the_leaving_atom": 88}, {"atoms": "Si2–F3", "group": "F", "length_ang": 1.668, "bond_order": 0.55, "charge": -0.62, "hydrogen_bonds_accepted": 0, "angle_from_the_leaving_atom": 179}, {"atoms": "Si2–F4", "group": "F", "length_ang": 1.68, "bond_order": 0.52, "charge": -0.61, "hydrogen_bonds_accepted": 0, "angle_from_the_leaving_atom": 88}, {"atoms": "Si2–O12", "group": "O(P)", "length_ang": 1.725, "bond_order": 0.53, "charge": -0.98, "hydrogen_bonds_accepted": 0, "angle_from_the_leaving_atom": 85}, {"atoms": "Si2–O15", "group": "OH₂", "length_ang": 1.862, "bond_order": 0.41, "charge": -0.69, "hydrogen_bonds_accepted": 0, "angle_from_the_leaving_atom": 88}]}, {"point": "saddle 8", "what": "Between the two ends of its descents, Si2–O12 breaks and H26 moves from O15 to O11.", "unstable_mode_per_cm": "64i", "that_mode_mostly_changes": ["Si2–O12"], "free_energy_at_25_C_kJ_per_mol": {"ωB97M-V": 37.7, "PBE0-D3(BJ)": 45.9, "r²SCAN-D4": 36.1, "LC-ωPBE-D3(BJ)": 37.9, "ωB97M-V in C-PCM": 37.9}, "energy_without_thermal_terms_by_ωB97M-V_kJ_per_mol": -37.3, "centre": "Si2", "centre's_charge": 1.95, "centre's_neighbours": [{"atoms": "Si2–N5", "group": "NH(Si)(Si), which leaves", "length_ang": 1.951, "bond_order": 0.47, "charge": -1.09, "hydrogen_bonds_accepted": 0}, {"atoms": "Si2–F1", "group": "F", "length_ang": 1.666, "bond_order": 0.53, "charge": -0.6, "hydrogen_bonds_accepted": 0, "angle_from_the_leaving_atom": 86}, {"atoms": "Si2–F3", "group": "F", "length_ang": 1.668, "bond_order": 0.53, "charge": -0.6, "hydrogen_bonds_accepted": 0, "angle_from_the_leaving_atom": 86}, {"atoms": "Si2–F4", "group": "F", "length_ang": 1.63, "bond_order": 0.59, "charge": -0.6, "hydrogen_bonds_accepted": 0, "angle_from_the_leaving_atom": 98}, {"atoms": "Si2–O12", "group": "O(P)", "length_ang": 2.532, "bond_order": 0.13, "charge": -1.01, "hydrogen_bonds_accepted": 1, "angle_from_the_leaving_atom": 74}, {"atoms": "Si2–O15", "group": "OH", "length_ang": 1.683, "bond_order": 0.69, "charge": -0.87, "hydrogen_bonds_accepted": 1, "angle_from_the_leaving_atom": 156}], "other_changing_bonds": [{"atoms": "O11–H26", "length_ang": 1.025, "bond_order": 0.66}, {"atoms": "O15–H26", "length_ang": 1.565, "bond_order": 0.16}]}, "intermediate 3", "saddle 4", "the products' complex"], "barrier_at_25_C_kJ_per_mol": {"PBE0-D3(BJ)": 45.9, "r²SCAN-D4": 41.0, "LC-ωPBE-D3(BJ)": 48.8, "ωB97M-V in C-PCM": 67.5}}, "net_reaction": {"about": "That bond's reaction with the neutral reagent, between separate molecules in the continuum with no explicit water, each at 1 mol/L but for water, which is pure. Against eight measured equilibria, ωB97M-V's net reactions are 28 kJ/mol (109%) too favourable for the four in which HF replaces a borate's OH, and 6 (47%) off on average for the rest.", "smiles": "F[Si](F)(F)N([SiH3])[SiH3] + O >> O[Si](F)(F)F + [SiH3]N[SiH3]", "free_energy_at_25_C_kJ_per_mol": {"ωB97M-V": -38.2, "PBE0-D3(BJ)": -36.5, "r²SCAN-D4": -42.2, "LC-ωPBE-D3(BJ)": -33.6, "CCSD(T)": -39.1, "ωB97M-V in C-PCM": -42.2}, "energy_without_thermal_terms_by_ωB97M-V_kJ_per_mol": -18.8}, "other_saddles_or_held_points": {"about": "These are the structures' own B3LYP-D4 energies, with no thermal terms, above the reactants' complex. None is on the paths above.", "list": [{"between": ["intermediate 3", "an adduct"], "is_a_saddle": true, "energy_kJ_per_mol": 3.7, "changing_bonds_ang": ["Si–O 2.74"]}, {"between": ["intermediate 3", "an adduct"], "is_a_saddle": true, "energy_kJ_per_mol": 20.5, "changing_bonds_ang": ["Si–O 2.93", "O–H 1.41", "O–H 1.07"]}]}, "starts_in_the_search": 8872, "series": ["Si–N(SiH₃)₂, with NH₂ or F on the centre, in which what changes is the number of F groups on the centre", "SiF₃ bound to N, in which what changes is the group that leaves", "SiF₃ bound to SiH₃ through a bridge, in which what changes is the bridge", "SiF₃–N(SiH₃)₂ with each etchant"], "structures_ang": {"the separate cluster": ["F -1.927 -1.935 0.408", "Si -1.650 -0.385 0.175", "F -2.467 0.034 -1.125", "F -2.358 0.335 1.406", "N -0.030 0.000 -0.006", "Si 1.137 -0.373 1.275", "Si 0.601 0.782 -1.466", "H 1.771 0.876 1.752", "H 2.174 -1.291 0.753", "H 0.373 -1.018 2.368", "H 2.046 0.982 -1.212", "H 0.401 -0.089 -2.646", "H -0.073 2.082 -1.682"], "the reactants' complex": ["F -0.330 -1.026 2.039", "Si -1.661 -0.980 1.167", "F -2.448 0.364 1.479", "F -2.541 -2.105 1.911", "N -1.561 -1.408 -0.457", "Si -1.208 -3.078 -0.915", "Si -1.816 -0.299 -1.810", "O 0.048 3.707 -2.104", "O 1.791 -0.446 -0.616", "P 1.329 0.994 -0.183", "O 2.315 1.501 0.932", "O -0.105 1.061 0.228", "O 1.673 1.851 -1.437", "O 2.220 -2.246 1.269", "O 2.589 -0.076 2.966", "O -1.588 3.315 0.010", "H -2.451 -3.832 -1.201", "H -0.365 -3.042 -2.132", "H -0.480 -3.718 0.206", "H -0.553 0.099 -2.462", "H -2.596 0.874 -1.375", "H -2.604 -1.074 -2.804", "H 1.020 2.607 -1.695", "H 1.461 -2.827 1.439", "H -2.477 3.043 -0.263", "H -0.623 3.693 -1.369", "H 1.865 -0.011 3.608", "H 2.965 -2.840 1.081", "H 1.922 -1.131 0.107", "H 2.388 0.920 1.768", "H 2.456 -0.938 2.510", "H -1.100 2.467 0.166", "H 0.466 4.581 -2.062"], "saddle 1": ["F 2.184 1.234 3.398", "Si 1.860 0.153 2.221", "F 3.108 -0.823 2.438", "F 0.505 -0.417 2.861", "N 1.817 1.120 0.834", "Si 1.009 2.684 0.897", "Si 2.632 0.730 -0.671", "O -2.544 0.719 1.587", "O -3.073 -1.115 -1.690", "P -1.548 -0.883 -1.514", "O -1.052 -0.874 -0.104", "O -1.321 0.529 -2.217", "O -0.911 -1.991 -2.404", "O 1.448 -2.817 -1.830", "O 1.347 -1.570 0.733", "O -4.532 0.359 -0.215", "H 1.966 3.784 1.166", "H -0.021 2.646 1.957", "H 0.377 2.909 -0.426", "H 3.177 2.007 -1.197", "H 3.734 -0.224 -0.431", "H 1.690 0.188 -1.678", "H -2.671 0.278 2.441", "H -1.932 0.135 1.082", "H -3.689 -0.502 -1.126", "H 0.412 -1.382 0.435", "H -0.443 0.922 -2.066", "H 0.044 -2.298 -2.179", "H 2.114 -2.467 -2.443", "H 1.305 -2.410 1.220", "H 1.649 -2.405 -0.963", "H -3.893 0.574 0.517", "H -4.749 1.207 -0.633"], "intermediate 1": ["F 1.682 0.451 -2.184", "Si 2.156 0.728 -0.581", "F 3.353 1.709 -1.107", "F 2.488 1.175 1.017", "N 2.458 -0.950 -0.270", "Si 2.863 -1.457 1.358", "Si 2.414 -2.093 -1.592", "O -1.508 -1.384 -1.080", "O -3.026 0.562 1.706", "P -1.533 0.269 2.082", "O -1.101 -1.059 1.399", "O -1.533 -0.048 3.627", "O -0.627 1.430 1.836", "O -3.437 2.177 -0.321", "O 0.601 1.468 -0.351", "O -1.420 1.224 -1.900", "H 4.167 -0.917 1.816", "H 1.819 -1.101 2.345", "H 2.976 -2.937 1.344", "H 1.044 -2.293 -2.134", "H 2.875 -3.404 -1.077", "H 3.308 -1.705 -2.709", "H -0.760 -1.863 -1.473", "H -1.491 -0.490 -1.501", "H -3.185 1.196 0.936", "H -1.264 -1.172 0.379", "H -2.059 -0.820 3.905", "H -4.333 2.088 -0.686", "H -2.183 1.650 -1.437", "H -3.353 3.114 -0.074", "H 0.158 1.499 0.587", "H -0.140 1.392 -1.051", "H -1.409 1.563 -2.808"], "saddle 2": ["F 1.839 0.274 -2.039", "Si 2.191 0.606 -0.410", "F 3.495 1.477 -0.880", "F 2.453 1.087 1.196", "N 2.337 -1.077 -0.007", "Si 2.504 -1.545 1.673", "Si 2.360 -2.267 -1.284", "O -1.381 -1.210 -1.325", "O -3.123 0.759 1.635", "P -1.642 0.277 1.873", "O -1.318 -0.974 1.083", "O -1.741 -0.096 3.414", "O -0.673 1.425 1.667", "O -3.352 2.275 -0.537", "O 0.699 1.463 -0.322", "O -1.290 1.286 -2.038", "H 3.803 -1.129 2.259", "H 1.405 -1.035 2.524", "H 2.450 -3.028 1.724", "H 1.043 -2.413 -1.963", "H 2.675 -3.585 -0.682", "H 3.380 -1.982 -2.319", "H -0.570 -1.666 -1.621", "H -1.352 -0.275 -1.714", "H -3.241 1.341 0.825", "H -1.339 -1.090 -0.205", "H -0.939 -0.515 3.772", "H -4.225 2.208 -0.960", "H -2.062 1.721 -1.594", "H -3.249 3.217 -0.319", "H 0.095 1.465 0.622", "H 0.054 1.425 -1.087", "H -1.284 1.580 -2.962"], "intermediate 2": ["F 0.833 0.856 -2.027", "Si 1.677 0.964 -0.510", "F 2.797 1.895 -1.256", "F 2.516 1.133 0.959", "N 1.896 -0.791 -0.498", "Si 2.592 -1.532 0.947", "Si 2.200 -1.571 -2.053", "O -0.815 -1.649 -0.228", "O -2.928 1.320 1.722", "P -1.876 0.452 2.489", "O -1.760 -0.948 1.984", "O -2.392 0.393 3.975", "O -0.523 1.229 2.542", "O -2.243 1.947 -0.691", "O 0.361 1.709 0.199", "O -1.667 -0.230 -2.195", "H 4.025 -1.216 1.144", "H 1.806 -1.169 2.146", "H 2.473 -3.001 0.764", "H 0.941 -1.949 -2.734", "H 2.974 -2.807 -1.780", "H 3.005 -0.706 -2.945", "H 0.142 -1.355 -0.265", "H -1.276 -1.155 -0.994", "H -2.701 1.569 0.759", "H -1.214 -1.336 0.685", "H -2.519 1.250 4.419", "H -2.663 2.713 -1.111", "H -2.286 1.204 -1.337", "H -0.464 1.847 -0.317", "H -0.106 1.442 1.627", "H -0.786 0.137 -2.422", "H -2.018 -0.644 -2.999"], "saddle 3": ["F 0.778 0.858 -2.022", "Si 1.617 0.983 -0.526", "F 2.790 1.812 -1.301", "F 2.502 1.091 0.911", "N 1.714 -0.831 -0.477", "Si 2.463 -1.564 0.991", "Si 2.221 -1.584 -2.037", "O -0.671 -1.645 -0.280", "O -2.910 1.261 1.746", "P -1.826 0.445 2.534", "O -1.642 -0.949 2.057", "O -2.348 0.412 4.022", "O -0.511 1.297 2.584", "O -2.233 1.897 -0.677", "O 0.348 1.763 0.200", "O -1.753 -0.214 -2.286", "H 3.914 -1.294 1.037", "H 1.751 -1.097 2.194", "H 2.245 -3.022 0.844", "H 1.020 -1.931 -2.820", "H 2.972 -2.809 -1.684", "H 3.103 -0.659 -2.775", "H 0.498 -1.209 -0.377", "H -1.204 -1.215 -0.999", "H -2.686 1.506 0.785", "H -1.064 -1.360 0.598", "H -2.509 1.276 4.441", "H -2.656 2.668 -1.085", "H -2.272 1.163 -1.339", "H -0.500 1.882 -0.292", "H -0.104 1.504 1.674", "H -0.876 0.126 -2.551", "H -2.171 -0.561 -3.090"], "intermediate 3": ["F -3.537 -1.900 0.666", "Si -2.013 -1.655 0.044", "F -2.145 -2.973 -0.901", "F -1.317 -1.875 1.505", "N -0.223 -1.405 -0.710", "Si 0.841 -2.875 -0.645", "Si -0.231 -0.648 -2.367", "O 2.464 3.227 -1.158", "O 0.934 0.594 0.896", "P 0.277 1.894 1.234", "O -0.126 2.021 2.740", "O -1.015 2.130 0.351", "O 1.145 3.168 1.026", "O 3.176 0.658 -0.714", "O -1.439 0.004 3.686", "O -2.341 -0.103 -0.449", "H 0.602 -3.636 -1.888", "H 2.234 -2.387 -0.585", "H 0.496 -3.667 0.548", "H -1.389 -1.178 -3.108", "H -0.259 0.815 -2.216", "H 1.032 -1.072 -3.015", "H 1.646 3.229 0.126", "H 3.122 -0.028 -1.395", "H -3.265 0.182 -0.348", "H 1.888 3.316 -1.934", "H -1.419 -0.708 3.021", "H 2.387 0.524 -0.139", "H 0.222 -0.688 -0.084", "H -0.657 1.234 3.115", "H -2.380 0.208 3.808", "H -1.493 1.309 0.060", "H 2.782 2.285 -1.168"], "saddle 4": ["F -0.290 -2.047 3.004", "Si 0.168 -0.700 2.206", "F -1.288 -0.004 2.200", "F 1.167 -0.163 3.346", "N 0.757 1.362 1.254", "Si 2.527 1.558 1.213", "Si -0.169 2.695 1.994", "O -0.530 -3.668 -0.159", "O -0.500 1.309 -1.646", "P 0.513 0.318 -2.311", "O 1.328 1.171 -3.358", "O -0.286 -0.724 -3.159", "O 1.475 -0.270 -1.338", "O 0.715 -1.408 0.870", "O -2.525 0.238 -0.565", "O -1.965 -2.139 -1.809", "H 3.192 0.243 1.141", "H 2.907 2.394 0.052", "H 2.898 2.249 2.469", "H -0.229 2.479 3.454", "H 0.521 3.980 1.722", "H -1.516 2.716 1.391", "H 0.125 -4.221 -0.612", "H -1.469 -2.787 -1.230", "H 0.414 1.264 0.289", "H 0.805 1.625 -4.043", "H -0.952 -1.315 -2.654", "H -0.010 -2.947 0.263", "H 1.015 -0.938 0.035", "H -1.341 0.892 -1.194", "H -2.381 0.175 0.394", "H -2.621 -2.652 -2.307", "H -2.454 -0.685 -0.909"], "the products' complex": ["F -4.513 0.635 1.793", "Si -3.051 0.133 1.436", "F -3.199 -0.869 0.210", "F -2.570 -0.752 2.663", "N 0.136 -1.718 0.505", "Si 1.096 -1.300 1.899", "Si -0.764 -3.191 0.272", "O -2.475 3.443 -0.738", "O 2.180 2.325 -1.049", "P 0.688 1.858 -1.093", "O -0.073 3.123 -1.582", "O 0.213 1.312 0.218", "O 0.536 0.813 -2.263", "O 3.849 0.376 -0.864", "O -2.121 1.376 1.130", "O 1.908 -1.374 -1.733", "H 1.373 -2.576 2.605", "H 2.381 -0.676 1.502", "H 0.390 -0.383 2.827", "H 0.164 -4.334 0.450", "H -1.307 -3.187 -1.107", "H -1.885 -3.363 1.231", "H 1.035 -0.053 -2.131", "H -0.225 -0.892 0.019", "H 1.389 -1.717 -0.966", "H -1.034 3.258 -1.245", "H -2.544 2.806 0.004", "H 2.873 1.575 -0.944", "H 4.048 0.180 0.066", "H 3.274 -0.368 -1.163", "H -1.155 1.326 0.756", "H 1.987 -2.103 -2.367", "H -2.606 4.319 -0.339"], "saddle 5": ["F -0.236 -0.873 2.019", "Si -1.526 -0.789 1.078", "F -2.411 0.500 1.393", "F -2.412 -1.924 1.835", "N -1.468 -1.342 -0.516", "Si -1.340 -3.070 -0.829", "Si -1.610 -0.298 -1.927", "O -0.119 3.549 -2.166", "O 1.878 -0.332 -0.543", "P 1.297 1.047 -0.067", "O 2.125 1.526 1.171", "O -0.181 1.004 0.192", "O 1.678 2.024 -1.213", "O 2.238 -2.289 1.180", "O 2.701 -0.220 2.965", "O -1.653 3.318 0.038", "H -2.669 -3.715 -0.948", "H -0.601 -3.241 -2.101", "H -0.582 -3.696 0.281", "H -0.308 0.064 -2.523", "H -2.407 0.904 -1.614", "H -2.347 -1.109 -2.932", "H 0.943 2.643 -1.599", "H 1.460 -2.856 1.314", "H -2.577 3.085 -0.140", "H -0.771 3.601 -1.416", "H 2.077 -0.235 3.707", "H 2.961 -2.890 0.937", "H 1.980 -1.074 0.129", "H 2.315 0.844 1.913", "H 2.543 -1.059 2.474", "H -1.198 2.456 0.194", "H 0.218 4.450 -2.286"], "intermediate 4": ["F 0.535 -1.868 1.127", "Si -0.755 -0.997 0.615", "F -1.167 0.294 1.550", "F -1.767 -1.975 1.549", "N -1.600 -1.342 -0.851", "Si -3.113 -2.226 -0.757", "Si -0.970 -0.814 -2.400", "O -0.388 3.460 -1.544", "O 2.911 0.149 -0.410", "P 1.611 0.967 -0.154", "O 1.661 1.652 1.236", "O 0.376 0.079 -0.282", "O 1.612 2.043 -1.243", "O 3.327 -1.688 1.383", "O 2.413 0.224 3.181", "O -2.305 2.439 0.026", "H -4.079 -1.580 0.163", "H -3.719 -2.217 -2.111", "H -2.931 -3.643 -0.359", "H 0.418 -1.274 -2.639", "H -1.048 0.652 -2.597", "H -1.819 -1.442 -3.443", "H 0.742 2.663 -1.363", "H 2.574 -2.299 1.293", "H -2.941 1.932 -0.504", "H -1.116 3.099 -0.961", "H 1.671 -0.139 3.691", "H 4.130 -2.233 1.371", "H 3.124 -0.586 0.258", "H 1.931 1.071 2.059", "H 2.812 -0.546 2.714", "H -1.911 1.784 0.630", "H -0.218 4.362 -1.229"], "saddle 6": ["F -1.222 -0.148 1.897", "Si -1.421 0.916 0.573", "F -1.702 1.971 -0.720", "F -2.641 1.622 1.389", "N -1.679 -0.485 -0.538", "Si -1.497 -2.145 0.134", "Si -3.076 -0.269 -1.658", "O 1.141 -0.760 3.176", "O 1.271 1.966 -1.417", "P 1.239 2.325 0.046", "O 2.514 2.180 0.828", "O 0.143 1.442 0.786", "O 0.782 3.844 0.233", "O 0.399 -0.312 -1.973", "O 3.005 -0.220 1.491", "O 2.534 -1.648 -0.609", "H -2.596 -2.460 1.069", "H -1.576 -3.049 -1.037", "H -0.168 -2.286 0.755", "H -2.605 0.336 -2.920", "H -4.118 0.552 -1.011", "H -3.609 -1.626 -1.916", "H 0.038 4.113 -0.334", "H -0.624 -0.395 -1.339", "H 3.299 -1.686 -1.204", "H 0.289 -0.555 2.737", "H 2.833 -0.778 0.651", "H 0.239 -0.444 -2.923", "H 0.784 0.650 -1.826", "H 2.844 0.772 1.233", "H 2.276 -0.466 2.170", "H 1.811 -1.254 -1.142", "H 1.093 -1.703 3.400"], "intermediate 5": ["F -1.605 -1.952 1.353", "Si -1.115 -1.031 0.109", "F -2.186 -0.225 -0.813", "F -1.197 -2.336 -0.933", "N -1.159 0.502 1.315", "Si -0.243 0.276 2.866", "Si -2.821 1.190 1.580", "O 0.528 -4.324 -1.760", "O 2.909 -0.220 -0.470", "P 1.791 -1.068 -0.951", "O 2.169 -2.575 -0.843", "O 1.347 -0.838 -2.431", "O 0.508 -0.792 -0.071", "O 0.151 1.391 -2.788", "O 2.504 2.109 0.838", "O 0.102 2.460 -0.288", "H 0.891 -0.634 2.639", "H 0.211 1.616 3.289", "H -1.201 -0.285 3.841", "H -3.775 0.068 1.647", "H -3.110 2.120 0.474", "H -2.777 1.911 2.872", "H 0.581 -4.438 -2.723", "H 1.539 -3.273 -1.246", "H 2.712 1.258 0.376", "H -0.295 -3.823 -1.604", "H -0.770 1.248 -3.056", "H 0.103 1.824 -1.895", "H 0.864 0.058 -2.609", "H -0.659 1.248 0.767", "H 3.216 2.716 0.590", "H -0.228 3.366 -0.188", "H 1.016 2.453 0.111"], "saddle 7": ["F -2.471 -0.717 -1.037", "Si -1.085 -1.257 -0.355", "F -1.462 -2.417 0.719", "F -0.857 -2.284 -1.632", "N -1.332 0.125 0.997", "Si -0.628 -0.303 2.619", "Si -3.022 0.776 1.147", "O 0.224 2.341 0.130", "O 2.996 -0.786 0.217", "P 1.943 -1.570 -0.475", "O 1.815 -3.055 0.071", "O 2.163 -1.829 -1.985", "O 0.550 -0.876 -0.269", "O -0.511 1.063 -2.156", "O 1.394 -0.083 -3.614", "O 2.562 1.676 1.267", "H -0.218 0.971 3.244", "H -1.718 -0.937 3.388", "H 0.520 -1.209 2.453", "H -3.955 -0.358 1.260", "H -3.295 1.661 0.002", "H -3.028 1.558 2.406", "H 1.106 2.165 0.559", "H 1.907 -3.139 1.036", "H 0.984 -0.494 -4.392", "H -0.045 3.231 0.400", "H 1.844 -1.102 -2.670", "H -1.256 1.522 -2.571", "H -0.198 1.657 -1.433", "H -0.761 0.943 0.667", "H 0.656 0.392 -3.138", "H 2.453 1.570 2.224", "H 2.724 0.763 0.921"], "intermediate 6": ["F -2.087 0.438 0.215", "Si -0.765 0.088 1.200", "F -1.038 1.413 2.177", "F -1.680 -0.924 2.180", "N -0.392 -1.480 0.042", "Si 1.298 -2.139 0.098", "Si -1.660 -2.773 0.114", "O -1.941 1.682 -2.170", "O 1.698 1.597 -1.759", "P 1.013 2.152 -0.447", "O 2.003 2.867 0.399", "O 0.366 0.921 0.199", "O -0.132 3.146 -0.886", "O -0.005 -0.228 -2.652", "O 0.695 -0.406 2.244", "O 2.513 1.325 2.573", "H 1.423 -2.989 -1.110", "H 2.285 -1.052 0.045", "H 1.428 -2.982 1.301", "H -3.002 -2.175 0.043", "H -1.445 -3.566 1.338", "H -1.428 -3.628 -1.075", "H -0.854 2.715 -1.434", "H -0.443 -1.076 -0.915", "H 1.443 0.302 2.408", "H 2.369 1.838 3.384", "H -2.256 1.225 -1.363", "H 1.154 0.876 -2.203", "H 0.081 -0.686 -3.502", "H -0.785 0.367 -2.734", "H 0.481 -0.838 3.088", "H 2.389 1.966 1.824", "H -2.727 2.027 -2.621"], "saddle 8": ["F -1.473 -0.961 0.866", "Si -0.147 -0.399 1.702", "F 1.358 0.185 2.123", "F -0.487 -1.124 3.122", "N 0.822 -1.881 0.883", "Si 2.425 -2.243 1.681", "Si -0.234 -3.305 0.450", "O -2.008 0.531 -1.751", "O 2.799 1.574 -0.349", "P 1.258 1.689 -0.682", "O 0.729 2.689 0.396", "O 0.526 0.382 -0.610", "O 1.217 2.379 -2.071", "O -3.131 1.586 0.551", "O -0.770 1.160 1.815", "O -1.014 2.521 -3.268", "H 2.230 -2.251 3.141", "H 2.818 -3.593 1.223", "H 3.412 -1.254 1.219", "H -1.093 -3.617 1.606", "H 0.682 -4.436 0.190", "H -0.982 -2.982 -0.777", "H 0.306 2.440 -2.569", "H 1.063 -1.433 -0.020", "H -1.504 1.767 -2.847", "H 0.120 2.205 1.063", "H -2.358 -0.304 -2.096", "H 3.311 1.002 -0.947", "H -3.295 2.531 0.411", "H -2.843 1.241 -0.327", "H -1.673 1.296 1.422", "H -0.927 2.289 -4.206", "H -1.137 0.316 -1.345"]}, "run_times": ["search by a learned potential (OrbMol-v2) plus a model of solvation (33 atoms): 1,321 s on 32 vCPUs (AMD EPYC).", "convergence of saddles, with the descents to their ends, by B3LYP-D4 in C-PCM water, in PySCF, 12 runs (33 atoms): 723 to 4,392 s each on 16 vCPUs (AMD EPYC, Intel Xeon).", "relaxation of the lowest candidates by B3LYP-D4 in C-PCM water, in PySCF, 11 runs (33 atoms): 60 to 1,037 s each on 16 vCPUs (AMD EPYC, Intel Xeon).", "vibrations by B3LYP-D4 in C-PCM water, in PySCF, 17 runs (33 atoms): 957 to 2,130 s each on 32 vCPUs (AMD EPYC, Intel Xeon).", "def2-TZVPD single points in PySCF, in four functionals in SMD water, and in ωB97M-V also in C-PCM and a vacuum, 17 runs (33 atoms): 894 to 1,333 s each on 8 vCPUs (AMD EPYC, Intel Xeon).", "search by a learned potential (OrbMol-v2) plus a model of solvation, 3 runs (13 to 20 atoms): 105 to 636 s each on 16 vCPUs (AMD EPYC, Intel Xeon).", "relaxation of the lowest candidates by B3LYP-D4 in C-PCM water, in PySCF, 4 runs (3 to 13 atoms): 16 to 225 s each on 4 vCPUs (AMD EPYC).", "vibrations by B3LYP-D4 in C-PCM water, in PySCF, 3 runs (13 to 20 atoms): 154 to 352 s each on 16 vCPUs (AMD EPYC, Intel Xeon).", "relaxation of the lowest candidates by B3LYP-D4 in C-PCM water, in PySCF, 2 runs (20 atoms): 146 to 182 s each on 8 vCPUs (AMD EPYC).", "def2-TZVPD single points in PySCF, in four functionals in SMD water, and in ωB97M-V also in C-PCM and a vacuum, 6 runs (3 to 20 atoms): 18 to 464 s each on 4 vCPUs (AMD EPYC, Intel Xeon).", "search by a learned potential (OrbMol-v2) plus a model of solvation, 3 runs (3 to 10 atoms): 10 to 133 s each on 4 vCPUs (AMD EPYC).", "vibrations by B3LYP-D4 in C-PCM water, in PySCF, 3 runs (3 to 10 atoms): 7 to 86 s each on 4 vCPUs (AMD EPYC)."]}